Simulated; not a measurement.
{"formula": "Mg8Rh2Zn", "space_group": "C2/m", "property": "electric field gradients and quadrupole couplings", "method": {"name": "r²SCAN", "program": "dft", "known_error": "In our tests on 74 crystals, 83 quadrupole couplings of various elements lay typically 10% from the measured ones, and within 25% four times in five, though small ones can be far off."}, "notes": ["The gradients are for atoms at rest. Vzz is the tensor's principal value of largest size. A coupling is the size of eQVzz/h, for the isotope's tabulated quadrupole moment Q (Stone, IAEA, INDC(NDS)-0833, 2021). A site's number counts its element's sites in the structure's order."], "caution": "Some of these results are doubtful; see the notes after them.", "structure": {"cell": {"a": 14.399, "b": 4.445, "c": 6.792, "beta": 112.82}, "sites": [["Mg", "4i", 0.1187, 0, 0.4571], ["Mg", "4i", 0.1776, 0, 0.9229], ["Mg", "4i", 0.3358, 0, 0.7683], ["Mg", "4i", 0.462, 0, 0.2673], ["Rh", "4i", 0.2915, 0, 0.3455], ["Zn", "2a", 0, 0, 0]], "relaxed_in": "r²SCAN", "starting_structure": "a calculated one from the Alexandria database"}, "values": {"sites": {"Mg1": {"Vzz_1e21_V_per_m2": -1.19, "asymmetry": 0.61, "isotope": "25Mg", "quadrupole_coupling_size_MHz": 5.75, "highest_NQR_line_MHz": 1.62}, "Mg2": {"Vzz_1e21_V_per_m2": -0.95, "asymmetry": 0.73, "isotope": "25Mg", "quadrupole_coupling_size_MHz": 4.56, "highest_NQR_line_MHz": 1.26}, "Mg3": {"Vzz_1e21_V_per_m2": -0.59, "asymmetry": 0.49, "isotope": "25Mg", "quadrupole_coupling_size_MHz": 2.83, "highest_NQR_line_MHz": 0.815}, "Mg4": {"Vzz_1e21_V_per_m2": -1.48, "asymmetry": 0.21, "isotope": "25Mg", "quadrupole_coupling_size_MHz": 7.1, "highest_NQR_line_MHz": 2.11}, "Rh": {"Vzz_1e21_V_per_m2": 1.25, "asymmetry": 0.98}, "Zn": {"Vzz_1e21_V_per_m2": 3.81, "asymmetry": 0.95, "Vzz_axis": "at 49° to its shortest bond (to Mg)", "isotope": "67Zn", "quadrupole_coupling_size_MHz": 11.2, "highest_NQR_line_MHz": 3.0}}}, "ground_state": {"method": "r²SCAN", "program": "dft", "energy_above_hull_meV_per_atom": 41, "magnetic_order": "none"}, "notes_on_the_results": {"notes": ["At Zn, a coarser mesh of k-points changes the gradient by 9%.", "At Mg1, Mg2, Mg3, Mg4 and Rh, a coarser mesh of k-points may change the gradient by up to a quarter, or by 0.04 × 10²¹ V/m² where it is small.", "Where the asymmetry is near 1, Vzz's sign and axis say little."]}, "run_times": {"this_property": ["r²SCAN single point with electric field gradients, 2 runs (11 atoms): 10 s (432 k-points) and 22 s (1,024 k-points) on 16 vCPUs (AMD EPYC)."]}}